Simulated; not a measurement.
{"material": "RhSi on O-terminated diamond(111)", "family": "contacts to diamond", "design": {"semiconductor": "diamond", "face": "(111)", "contact": "RhSi", "termination": "O"}, "name": "RhSi on O-terminated diamond(111)", "semiconductor": "diamond", "semiconductor_face": "(111)", "contact": "RhSi", "contact_structure": "FeSi type", "contact_space_group": "P2_13", "spin": "none, so any magnetic order is left out", "terminating_element": "O", "segregated_element": null, "method": "Periodic cells of alternating semiconductor and contact, each with two interfaces and its own orientation of the contact, which takes the strain. The learned potential PET-MAD chose each cell's endings and arrangement. Our DFT code then relaxed all but the semiconductor's middle in r²SCAN (PAW, 480 eV). A barrier joins r²SCAN's Fermi level to the bulk's HSE06 band edges through the electrostatic potential in that middle, with spin–orbit coupling in the valence edge. It and the interface energy are means of the cell's two interfaces. The interface energy is against the bulk semiconductor and the strained contact, whose strain energy is the learned potential's, at the chemical potentials given, which are in the middle of any range that is left free, and against the pure element for any added atoms. That with no reservoir has each cell at the potentials that favour it least, of those that the two crystals allow. A relaxation has settled once its forces are under 0.12 eV/Å and the next step promises under 0.03 eV, or once they are under 0.35 eV/Å and two steps have gained under 0.03 eV.", "check_against_measurements": {"summary": "This method failed its comparison with measurements on such contacts. Against published hole barriers of 38 contacts on bare or terminated diamond, it was 0.62 eV off (root mean square), and 0.31 eV too high on average. The difference between two contacts or terminations was 0.66 eV off, which ties with the 0.67 eV of predicting none. Compounds and interface energies are unchecked. That comparison came before terminated faces were made to keep their order, and a rerun of most of those cases was no better. The calculated gap is 5.30 eV, against a measured 5.47 (as quoted by Baumann and Nemanich, Journal of Applied Physics 83, 2072, 1998). So these values are this method's, and aren't known to be a real contact's.", "properties": {}}, "notes": ["the interface energy includes the added atoms' binding, against their own gas or crystal, so it can be negative", "every interface is clean and at 0 K; the search lets the outer 3 to 4 Å of each crystal mix, which for a reactive metal can take up most or all of the contact, as that may be only 11 Å thick", "the search is short and can miss the lowest arrangement, and the barriers have no image lowering or band bending", "the k-mesh is shifted to leave out the zone's centre, so states at a band's very edge aren't sampled; a negative barrier means that the Fermi level lies in the band, and its size is rough", "VASP supplied the band edges' small steps from the k-mesh to the true extrema, and the spin–orbit shift", "each face has one terminating atom for each of its outer atoms, and the search favoured arrangements that keep that layer on it under the contact"], "electron_barrier_eV": 2.85, "hole_barrier_eV": 2.44, "hse06_band_gap_eV": 5.3, "interface_energy_J_per_m2": -4.04, "interface_energy_with_no_reservoir_J_per_m2": -3.48, "values_are": "means over the cells", "cells_without_a_result": 0, "barrier_standard_error_eV": 0.3, "barrier_standard_error_is": "from the 0.52 eV by which such a contact's cells usually scatter", "chemical_potentials_against_the_elements_eV": {"C": 0.0, "Rh": -0.81, "Si": -0.81}, "cells": [{"contact_face": "(111)", "contact_strains_percent": [0.6, 0.6], "area_angstrom2": 38.4, "formula": "C126O14Rh16Si19", "electron_barrier_eV": 2.83, "hole_barrier_eV": 2.47, "interface_energy_J_per_m2": -4.19, "rough_electron_barriers_at_the_semiconductors_upper_and_lower_faces_from_the_field_in_its_middle_eV": [2.61, 3.06], "k_mesh": [6, 6, 1], "largest_force_eV_per_angstrom": 0.32, "relaxation_settled": true, "thickest_mixed_layer_angstrom": 0.0, "contact_atoms": 35, "contact_atoms_over_3.6_angstrom_from_the_semiconductors": 28, "structure_from_the_learned_potential": {"lattice_angstrom": [[-1.259, 6.541, 0.0], [-5.035, -4.361, 0.0], [-0.492, -3.095, 33.487]], "species": ["Si", "Si", "Si", "Rh", "Rh", "Rh", "Rh", "Si", "Si", "Si", "O", "O", "O", "O", "O", "O", "O", "C", "C", "C", "C", "C", "C", "C", "C", "C", "C", "C", "C", "C", "C", "C", "C", "C", "C", "C", "C", "C", "C", "C", "C", "C", "C", "C", "C", "C", "C", "C", "C", "C", "C", "C", "C", "C", "C", "C", "C", "C", "C", "C", "C", "C", "C", "C", "C", "C", "C", "C", "C", "C", "C", "C", "C", "C", "C", "C", "C", "C", "C", "C", "C", "C", "C", "C", "C", "C", "C", "C", "C", "C", "C", "C", "C", "C", "C", "C", "C", "C", "C", "C", "C", "C", "C", "C", "C", "C", "C", "C", "C", "C", "C", "C", "C", "C", "C", "C", "C", "C", "C", "C", "C", "C", "C", "C", "C", "C", "C", "C", "C", "C", "C", "C", "C", "C", "C", "C", "C", "C", "C", "C", "C", "C", "C", "O", "O", "O", "O", "O", "O", "O", "Si", "Si", "Si", "Si", "Rh", "Rh", "Rh", "Rh", "Si", "Si", "Si", "Si", "Rh", "Rh", "Rh", "Si", "Rh", "Si", "Si", "Si", "Rh", "Rh", "Rh", "Si", "Rh"], "cartesian_positions_angstrom": [[-4.412, 1.923, -13.685], [-2.876, -0.71, -13.619], [-0.878, 3.592, -13.643], [-2.172, 1.496, -13.01], [-1.654, 5.868, -13.028], [-4.32, -2.501, -12.934], [-4.482, 0.13, -12.07], [-1.297, 6.355, -10.842], [-3.799, -2.0, -10.751], [-2.542, 1.556, -10.749], [-5.087, 2.913, -9.95], [-1.255, 0.707, -9.913], [-2.503, -1.484, -9.895], [-2.511, 2.92, -9.878], [-3.732, 0.755, -9.891], [-1.244, 5.068, -9.864], [-5.066, -1.462, -9.861], [-2.519, -1.466, -8.491], [-2.517, 2.903, -8.484], [-1.257, 5.086, -8.476], [-5.036, -1.447, -8.47], [-3.768, 0.732, -8.483], [-5.049, 2.902, -8.461], [-1.257, 0.717, -8.444], [-3.779, 3.628, -7.97], [-1.261, -0.74, -7.96], [-1.261, 3.634, -7.959], [-3.772, -0.727, -7.964], [-5.035, 1.446, -7.97], [-5.038, -2.907, -7.948], [-2.52, 1.452, -7.948], [-1.265, -0.733, -6.42], [-3.778, -0.726, -6.425], [-3.784, 3.632, -6.42], [-1.261, 3.637, -6.419], [-5.039, 1.457, -6.425], [-5.04, -2.911, -6.408], [-2.518, 1.452, -6.414], [-2.522, 4.358, -5.905], [-5.034, 0.004, -5.907], [-3.781, 2.179, -5.904], [-1.264, 6.535, -5.904], [-1.265, 2.181, -5.9], [-2.52, -0.004, -5.906], [-3.78, -2.179, -5.906], [-2.52, 4.358, -4.365], [-5.037, -0.005, -4.365], [-2.514, -0.005, -4.369], [-3.776, 2.176, -4.361], [-6.293, 2.179, -4.365], [-1.262, 2.178, -4.361], [-3.777, -2.18, -4.365], [-5.038, -1.458, -3.852], [-1.259, 5.086, -3.854], [-3.774, 0.718, -3.853], [-5.034, 2.907, -3.852], [-1.258, 0.723, -3.852], [-2.519, 2.907, -3.85], [-2.518, -1.456, -3.851], [-5.036, -1.454, -2.313], [-1.259, 5.088, -2.313], [-3.777, 0.727, -2.313], [-5.036, 2.907, -2.313], [-1.259, 0.727, -2.313], [-2.518, 2.907, -2.313], [-2.518, -1.454, -2.313], [-3.777, -0.727, -1.799], [-5.036, 1.454, -1.799], [-2.518, 1.454, -1.799], [-3.777, 3.634, -1.799], [-5.036, -2.907, -1.799], [-1.259, 3.634, -1.799], [-1.259, -0.727, -1.799], [-3.777, -0.727, -0.257], [-5.036, 1.454, -0.257], [-2.518, 1.454, -0.257], [-3.777, 3.634, -0.257], [-5.036, -2.907, -0.257], [-1.259, 3.634, -0.257], [-1.259, -0.727, -0.257], [-2.518, 0.0, 0.257], [-3.777, 2.18, 0.257], [-1.259, 2.18, 0.257], [-2.518, 4.361, 0.257], [-3.777, -2.18, 0.257], [-5.036, 0.0, 0.257], [-1.259, 6.541, 0.257], [-2.518, 0.0, 1.799], [-3.777, 2.18, 1.799], [-1.259, 2.18, 1.799], [-2.518, 4.361, 1.799], [-3.777, -2.18, 1.799], [-5.036, 0.0, 1.799], [-1.259, 6.541, 1.799], [-1.259, 0.727, 2.313], [-2.518, 2.907, 2.313], [-5.036, -1.454, 2.313], [-1.259, 5.088, 2.313], [-2.518, -1.454, 2.313], [-3.777, 0.727, 2.313], [-5.036, 2.907, 2.313], [-1.261, 0.725, 3.851], [-2.517, 2.906, 3.85], [-5.032, -1.456, 3.852], [-1.263, 5.088, 3.854], [-2.517, -1.454, 3.852], [-3.779, 0.728, 3.854], [-5.04, 2.908, 3.853], [-1.257, 3.63, 4.36], [-5.041, 1.454, 4.367], [-1.259, -0.724, 4.37], [-5.04, -2.907, 4.365], [-2.519, 1.455, 4.368], [-3.776, 3.63, 4.361], [-3.773, -0.726, 4.369], [-1.26, 3.628, 5.902], [-3.78, 3.636, 5.898], [-5.048, -2.906, 5.905], [-1.263, -0.724, 5.909], [-5.043, 1.459, 5.908], [-2.526, 1.446, 5.914], [-3.783, -0.725, 5.909], [-2.52, 4.36, 6.405], [-5.039, -0.0, 6.415], [-3.784, -2.186, 6.41], [-3.785, 2.185, 6.422], [-0.01, 0.011, 6.428], [-2.522, -0.003, 6.436], [-1.269, 2.17, 6.434], [-2.526, 4.355, 7.928], [-5.038, -0.007, 7.948], [-3.787, -2.185, 7.952], [-3.773, 2.183, 7.969], [-0.004, 0.004, 7.98], [-2.528, -0.004, 7.993], [-1.266, 2.175, 7.992], [-1.265, 5.084, 8.403], [-2.526, -1.472, 8.435], [-5.034, 2.907, 8.461], [-3.788, 0.73, 8.476], [-2.513, 2.922, 8.48], [-5.035, -1.46, 8.489], [-1.272, 0.717, 8.558], [-1.25, 5.099, 9.832], [-2.521, -1.542, 9.873], [-3.776, 0.731, 9.882], [-2.506, 2.934, 9.876], [-5.034, -1.426, 9.896], [-5.038, 2.922, 9.959], [-1.263, 0.698, 9.969], [-4.95, 1.397, 10.777], [-2.419, 4.276, 10.846], [-3.93, -2.062, 10.904], [-1.463, 0.668, 11.627], [-2.536, -1.316, 12.635], [-6.078, 0.955, 12.647], [-2.372, 2.714, 12.643], [-4.864, -2.817, 13.203], [-3.713, 0.752, 13.215], [-3.911, 3.434, 14.322], [-0.821, 3.501, 14.262], [-1.148, -0.385, 14.479], [-3.579, -0.971, 15.182], [-5.142, 1.527, 15.205], [-2.179, 1.628, 15.208], [-4.884, -2.894, 16.007], [-2.363, 4.344, 16.196], [-5.072, -0.168, 17.062], [-2.138, -0.084, 17.08], [-3.675, 2.407, 17.075], [-5.984, 1.945, 17.872], [-1.385, 2.133, 17.845], [-3.515, -1.917, 17.83], [-2.373, 4.367, 18.682], [-3.613, 0.723, 19.002]]}, "structure_relaxed_in_r2scan": {"lattice_angstrom": [[-1.259, 6.541, 0.0], [-5.035, -4.361, 0.0], [-0.455, -3.124, 33.532]], "species": ["Si", "Si", "Si", "Rh", "Rh", "Rh", "Rh", "Si", "Si", "Si", "O", "O", "O", "O", "O", "O", "O", "C", "C", "C", "C", "C", "C", "C", "C", "C", "C", "C", "C", "C", "C", "C", "C", "C", "C", "C", "C", "C", "C", "C", "C", "C", "C", "C", "C", "C", "C", "C", "C", "C", "C", "C", "C", "C", "C", "C", "C", "C", "C", "C", "C", "C", "C", "C", "C", "C", "C", "C", "C", "C", "C", "C", "C", "C", "C", "C", "C", "C", "C", "C", "C", "C", "C", "C", "C", "C", "C", "C", "C", "C", "C", "C", "C", "C", "C", "C", "C", "C", "C", "C", "C", "C", "C", "C", "C", "C", "C", "C", "C", "C", "C", "C", "C", "C", "C", "C", "C", "C", "C", "C", "C", "C", "C", "C", "C", "C", "C", "C", "C", "C", "C", "C", "C", "C", "C", "C", "C", "C", "C", "C", "C", "C", "C", "O", "O", "O", "O", "O", "O", "O", "Si", "Si", "Si", "Si", "Rh", "Rh", "Rh", "Rh", "Si", "Si", "Si", "Si", "Rh", "Rh", "Rh", "Si", "Rh", "Si", "Si", "Si", "Rh", "Rh", "Rh", "Si", "Rh"], "cartesian_positions_angstrom": [[-4.463, 1.936, -13.752], [-2.908, -0.618, -13.676], [-0.843, 3.672, -13.732], [-2.223, 1.581, -13.049], [-1.698, 5.92, -13.046], [-4.287, -2.456, -12.987], [-4.52, 0.163, -12.084], [-1.291, 6.363, -10.87], [-3.81, -1.968, -10.792], [-2.549, 1.571, -10.78], [-5.097, 2.939, -9.955], [-1.258, 0.722, -9.922], [-2.523, -1.458, -9.897], [-2.52, 2.933, -9.88], [-3.725, 0.776, -9.886], [-1.252, 5.093, -9.858], [-5.061, -1.435, -9.861], [-2.526, -1.451, -8.504], [-2.519, 2.917, -8.496], [-1.262, 5.099, -8.483], [-5.035, -1.434, -8.485], [-3.766, 0.74, -8.49], [-5.05, 2.916, -8.481], [-1.257, 0.73, -8.463], [-3.784, 3.641, -7.985], [-1.267, -0.722, -7.974], [-1.26, 3.645, -7.971], [-3.775, -0.716, -7.966], [-5.034, 1.462, -7.98], [-5.039, -2.894, -7.961], [-2.516, 1.462, -7.96], [-1.267, -0.724, -6.429], [-3.778, -0.718, -6.426], [-3.782, 3.636, -6.434], [-1.264, 3.641, -6.431], [-5.036, 1.465, -6.43], [-5.038, -2.902, -6.419], [-2.517, 1.46, -6.42], [-2.523, 4.365, -5.914], [-5.04, 0.008, -5.915], [-3.779, 2.187, -5.91], [-1.264, 6.545, -5.911], [-1.261, 2.188, -5.908], [-2.52, 0.006, -5.906], [-3.776, -2.175, -5.912], [-2.521, 4.365, -4.37], [-5.038, 0.006, -4.372], [-2.518, 0.001, -4.367], [-3.777, 2.183, -4.369], [-6.298, 2.185, -4.37], [-1.26, 2.186, -4.369], [-3.778, -2.172, -4.369], [-5.038, -1.447, -3.855], [-1.26, 5.092, -3.856], [-3.778, 0.729, -3.855], [-5.036, 2.912, -3.856], [-1.262, 0.733, -3.854], [-2.52, 2.911, -3.854], [-2.518, -1.451, -3.851], [-5.036, -1.454, -2.313], [-1.259, 5.088, -2.313], [-3.777, 0.727, -2.313], [-5.036, 2.907, -2.313], [-1.259, 0.727, -2.313], [-2.518, 2.907, -2.313], [-2.518, -1.454, -2.313], [-3.777, -0.727, -1.799], [-5.036, 1.454, -1.799], [-2.518, 1.454, -1.799], [-3.777, 3.634, -1.799], [-5.036, -2.907, -1.799], [-1.259, 3.634, -1.799], [-1.259, -0.727, -1.799], [-3.777, -0.727, -0.257], [-5.036, 1.454, -0.257], [-2.518, 1.454, -0.257], [-3.777, 3.634, -0.257], [-5.036, -2.907, -0.257], [-1.259, 3.634, -0.257], [-1.259, -0.727, -0.257], [-2.518, 0.0, 0.257], [-3.777, 2.18, 0.257], [-1.259, 2.18, 0.257], [-2.518, 4.361, 0.257], [-3.777, -2.18, 0.257], [-5.036, 0.0, 0.257], [-1.259, 6.541, 0.257], [-2.518, 0.0, 1.799], [-3.777, 2.18, 1.799], [-1.259, 2.18, 1.799], [-2.518, 4.361, 1.799], [-3.777, -2.18, 1.799], [-5.036, 0.0, 1.799], [-1.259, 6.541, 1.799], [-1.259, 0.727, 2.313], [-2.518, 2.907, 2.313], [-5.036, -1.454, 2.313], [-1.259, 5.088, 2.313], [-2.518, -1.454, 2.313], [-3.777, 0.727, 2.313], [-5.036, 2.907, 2.313], [-1.256, 0.733, 3.853], [-2.516, 2.906, 3.853], [-5.03, -1.453, 3.853], [-1.257, 5.089, 3.857], [-2.513, -1.452, 3.856], [-3.773, 0.729, 3.855], [-5.035, 2.911, 3.852], [-1.254, 3.629, 4.367], [-5.032, 1.457, 4.366], [-1.255, -0.718, 4.369], [-5.033, -2.904, 4.368], [-2.515, 1.455, 4.372], [-3.775, 3.633, 4.367], [-3.771, -0.724, 4.368], [-1.255, 3.63, 5.907], [-3.772, 3.635, 5.904], [-5.034, -2.899, 5.908], [-1.256, -0.72, 5.911], [-5.031, 1.459, 5.909], [-2.515, 1.452, 5.918], [-3.771, -0.726, 5.909], [-2.513, 4.363, 6.408], [-5.03, -0.002, 6.412], [-3.772, -2.184, 6.42], [-3.774, 2.185, 6.429], [0.002, 0.015, 6.425], [-2.513, 0.002, 6.438], [-1.256, 2.175, 6.437], [-2.514, 4.366, 7.929], [-5.028, -0.002, 7.946], [-3.772, -2.185, 7.962], [-3.765, 2.189, 7.974], [-0.001, 0.012, 7.979], [-2.514, -0.002, 7.996], [-1.252, 2.179, 7.995], [-1.255, 5.089, 8.407], [-2.514, -1.468, 8.452], [-5.026, 2.909, 8.476], [-3.777, 0.733, 8.484], [-2.502, 2.93, 8.484], [-5.019, -1.456, 8.498], [-1.269, 0.727, 8.582], [-1.25, 5.091, 9.814], [-2.504, -1.535, 9.864], [-3.785, 0.739, 9.874], [-2.492, 2.95, 9.856], [-5.01, -1.433, 9.889], [-5.044, 2.914, 9.954], [-1.269, 0.695, 9.971], [-4.975, 1.378, 10.789], [-2.402, 4.265, 10.889], [-3.914, -2.059, 10.934], [-1.469, 0.683, 11.656], [-2.558, -1.341, 12.616], [-6.082, 1.022, 12.657], [-2.286, 2.752, 12.652], [-4.9, -2.811, 13.32], [-3.673, 0.783, 13.179], [-3.878, 3.432, 14.306], [-0.787, 3.56, 14.302], [-1.147, -0.335, 14.486], [-3.5, -0.951, 15.182], [-5.143, 1.539, 15.199], [-2.179, 1.695, 15.228], [-4.866, -2.849, 16.026], [-2.339, 4.397, 16.246], [-5.051, -0.124, 17.052], [-2.102, -0.037, 17.075], [-3.64, 2.457, 17.071], [-5.921, 1.993, 17.882], [-1.358, 2.162, 17.865], [-3.502, -1.842, 17.821], [-2.342, 4.417, 18.722], [-3.584, 0.76, 19.004]]}}, {"contact_face": "(111)", "contact_strains_percent": [0.6, 0.6], "area_angstrom2": 38.4, "formula": "C126O14Rh16Si19", "electron_barrier_eV": 2.95, "hole_barrier_eV": 2.34, "interface_energy_J_per_m2": -4.12, "k_mesh": [6, 6, 1], "largest_force_eV_per_angstrom": 0.303, "relaxation_settled": true, "thickest_mixed_layer_angstrom": 0.0, "contact_atoms": 35, "contact_atoms_over_3.6_angstrom_from_the_semiconductors": 28, "structure_from_the_learned_potential": {"lattice_angstrom": [[-1.259, -6.541, 0.0], [5.035, -4.361, 0.0], [1.3, -0.769, 33.441]], "species": ["Si", "Si", "Si", "Rh", "Rh", "Rh", "Rh", "Si", "Si", "Si", "O", "O", "O", "O", "O", "O", "O", "C", "C", "C", "C", "C", "C", "C", "C", "C", "C", "C", "C", "C", "C", "C", "C", "C", "C", "C", "C", "C", "C", "C", "C", "C", "C", "C", "C", "C", "C", "C", "C", "C", "C", "C", "C", "C", "C", "C", "C", "C", "C", "C", "C", "C", "C", "C", "C", "C", "C", "C", "C", "C", "C", "C", "C", "C", "C", "C", "C", "C", "C", "C", "C", "C", "C", "C", "C", "C", "C", "C", "C", "C", "C", "C", "C", "C", "C", "C", "C", "C", "C", "C", "C", "C", "C", "C", "C", "C", "C", "C", "C", "C", "C", "C", "C", "C", "C", "C", "C", "C", "C", "C", "C", "C", "C", "C", "C", "C", "C", "C", "C", "C", "C", "C", "C", "C", "C", "C", "C", "C", "C", "C", "C", "C", "C", "O", "O", "O", "O", "O", "O", "O", "Si", "Si", "Si", "Si", "Rh", "Rh", "Rh", "Rh", "Si", "Si", "Si", "Si", "Rh", "Rh", "Rh", "Si", "Rh", "Si", "Si", "Si", "Rh", "Rh", "Rh", "Si", "Rh"], "cartesian_positions_angstrom": [[4.833, -4.453, -13.666], [3.086, -7.942, -13.645], [0.888, -4.695, -13.628], [2.811, -3.176, -13.046], [0.094, -2.516, -13.009], [0.88, -6.97, -12.973], [-0.904, -5.003, -12.097], [2.685, -2.995, -10.815], [1.215, -6.48, -10.758], [-0.172, -2.748, -10.754], [1.256, -3.556, -9.947], [2.487, -5.826, -9.922], [1.291, -8.02, -9.915], [0.005, -5.823, -9.869], [3.783, -7.982, -9.879], [-0.001, -1.407, -9.86], [3.787, -3.656, -9.852], [2.502, -5.812, -8.506], [-0.002, -5.811, -8.472], [-0.005, -1.443, -8.472], [3.778, -3.634, -8.464], [3.783, -7.984, -8.474], [1.257, -3.621, -8.466], [1.265, -7.999, -8.446], [1.256, -5.083, -7.967], [3.767, -5.089, -7.965], [-0.001, -7.266, -7.95], [2.519, -7.26, -7.964], [3.777, -9.438, -7.961], [0.0, -2.896, -7.948], [2.52, -2.908, -7.952], [1.262, -5.081, -6.417], [0.003, -7.262, -6.412], [3.774, -5.086, -6.422], [2.525, -7.266, -6.421], [0.004, -2.905, -6.414], [3.779, -9.446, -6.419], [2.516, -2.906, -6.413], [-1.26, -6.538, -5.906], [2.519, -8.719, -5.905], [0.002, -4.357, -5.902], [2.52, -4.36, -5.899], [3.78, -6.536, -5.902], [1.267, -6.54, -5.905], [1.261, -2.176, -5.9], [5.04, -4.361, -4.366], [2.518, -8.722, -4.364], [-0.0, -4.361, -4.362], [2.518, -4.356, -4.358], [3.78, -6.538, -4.362], [1.261, -6.538, -4.364], [1.263, -2.176, -4.364], [3.782, -3.635, -3.853], [1.262, -7.991, -3.852], [0.004, -5.814, -3.851], [3.776, -7.992, -3.853], [2.52, -5.812, -3.853], [1.257, -3.628, -3.851], [0.005, -1.452, -3.851], [3.777, -3.634, -2.313], [1.259, -7.995, -2.313], [0.0, -5.814, -2.313], [3.777, -7.995, -2.313], [2.518, -5.814, -2.313], [1.259, -3.634, -2.313], [0.0, -1.454, -2.313], [3.777, -9.448, -1.799], [2.518, -7.268, -1.799], [1.259, -5.088, -1.799], [0.0, -2.907, -1.799], [3.777, -5.088, -1.799], [2.518, -2.907, -1.799], [0.0, -7.268, -1.799], [3.777, -9.448, -0.257], [2.518, -7.268, -0.257], [1.259, -5.088, -0.257], [0.0, -2.907, -0.257], [3.777, -5.088, -0.257], [2.518, -2.907, -0.257], [0.0, -7.268, -0.257], [0.0, -4.361, 0.257], [3.777, -6.541, 0.257], [2.518, -4.361, 0.257], [1.259, -2.18, 0.257], [0.0, 0.0, 0.257], [2.518, -8.722, 0.257], [1.259, -6.541, 0.257], [0.0, -4.361, 1.799], [3.777, -6.541, 1.799], [2.518, -4.361, 1.799], [1.259, -2.18, 1.799], [0.0, 0.0, 1.799], [2.518, -8.722, 1.799], [1.259, -6.541, 1.799], [1.259, -3.634, 2.313], [0.0, -1.454, 2.313], [3.777, -3.634, 2.313], [1.259, -7.995, 2.313], [0.0, -5.814, 2.313], [3.777, -7.995, 2.313], [2.518, -5.814, 2.313], [1.257, -3.633, 3.855], [-0.002, -1.455, 3.852], [3.777, -3.635, 3.852], [1.259, -7.992, 3.851], [0.0, -5.814, 3.852], [3.776, -7.996, 3.852], [2.516, -5.812, 3.851], [3.775, -9.45, 4.363], [2.519, -7.264, 4.363], [-0.004, -2.907, 4.367], [2.52, -2.906, 4.359], [-0.0, -7.268, 4.363], [1.258, -5.088, 4.367], [3.776, -5.09, 4.364], [3.775, -9.444, 5.902], [-0.005, -2.903, 5.908], [2.52, -2.91, 5.898], [1.257, -5.09, 5.906], [-0.0, -7.268, 5.902], [2.518, -7.266, 5.905], [3.778, -5.09, 5.905], [-0.002, -4.358, 6.415], [-1.259, -6.54, 6.41], [1.259, -2.181, 6.408], [2.516, -8.714, 6.421], [2.519, -4.369, 6.413], [1.261, -6.543, 6.42], [3.772, -6.54, 6.434], [-0.004, -4.36, 7.954], [1.254, -2.175, 7.942], [5.03, -4.36, 7.946], [2.516, -4.369, 7.948], [2.519, -8.716, 7.966], [1.253, -6.54, 7.971], [3.781, -6.54, 7.997], [1.263, -3.638, 8.419], [-0.01, -5.816, 8.448], [3.768, -3.63, 8.441], [1.243, -7.995, 8.454], [0.003, -1.443, 8.498], [3.789, -7.997, 8.511], [2.515, -5.822, 8.529], [3.8, -3.627, 9.824], [1.297, -3.649, 9.854], [-0.003, -5.796, 9.896], [-0.005, -1.438, 9.906], [1.207, -7.993, 9.908], [3.811, -8.003, 9.933], [2.498, -5.832, 9.926], [2.713, -2.91, 10.802], [-0.001, -4.278, 10.839], [-0.249, -7.258, 10.989], [2.466, -5.796, 11.548], [3.85, -4.182, 12.566], [1.212, -3.04, 12.594], [2.176, -7.9, 12.63], [0.35, -5.738, 12.753], [4.167, -6.505, 13.215], [2.281, -4.451, 14.332], [0.578, -7.961, 14.357], [3.469, -9.084, 14.257], [0.253, -3.407, 15.156], [2.536, -6.697, 15.153], [4.834, -4.823, 15.115], [0.439, -5.715, 15.951], [2.962, -2.797, 16.103], [3.635, -8.042, 17.035], [3.128, -5.134, 17.028], [0.853, -1.785, 17.029], [1.603, -6.951, 17.808], [3.825, -10.476, 17.784], [0.923, -4.093, 17.788], [2.95, -2.787, 18.62], [4.238, -6.438, 18.92]]}, "structure_relaxed_in_r2scan": {"lattice_angstrom": [[-1.259, -6.541, 0.0], [5.035, -4.361, 0.0], [1.236, -0.74, 33.51]], "species": ["Si", "Si", "Si", "Rh", "Rh", "Rh", "Rh", "Si", "Si", "Si", "O", "O", "O", "O", "O", "O", "O", "C", "C", "C", "C", "C", "C", "C", "C", "C", "C", "C", "C", "C", "C", "C", "C", "C", "C", "C", "C", "C", "C", "C", "C", "C", "C", "C", "C", "C", "C", "C", "C", "C", "C", "C", "C", "C", "C", "C", "C", "C", "C", "C", "C", "C", "C", "C", "C", "C", "C", "C", "C", "C", "C", "C", "C", "C", "C", "C", "C", "C", "C", "C", "C", "C", "C", "C", "C", "C", "C", "C", "C", "C", "C", "C", "C", "C", "C", "C", "C", "C", "C", "C", "C", "C", "C", "C", "C", "C", "C", "C", "C", "C", "C", "C", "C", "C", "C", "C", "C", "C", "C", "C", "C", "C", "C", "C", "C", "C", "C", "C", "C", "C", "C", "C", "C", "C", "C", "C", "C", "C", "C", "C", "C", "C", "C", "O", "O", "O", "O", "O", "O", "O", "Si", "Si", "Si", "Si", "Rh", "Rh", "Rh", "Rh", "Si", "Si", "Si", "Si", "Rh", "Rh", "Rh", "Si", "Rh", "Si", "Si", "Si", "Rh", "Rh", "Rh", "Si", "Rh"], "cartesian_positions_angstrom": [[4.912, -4.387, -13.728], [3.145, -7.973, -13.748], [0.908, -4.665, -13.679], [2.846, -3.19, -13.068], [0.119, -2.485, -13.04], [0.974, -6.936, -13.01], [-0.872, -4.952, -12.123], [2.689, -2.994, -10.842], [1.22, -6.472, -10.788], [-0.173, -2.772, -10.79], [1.259, -3.558, -9.948], [2.487, -5.819, -9.919], [1.289, -8.012, -9.913], [0.009, -5.83, -9.869], [3.796, -7.994, -9.868], [0.002, -1.432, -9.866], [3.782, -3.653, -9.85], [2.505, -5.816, -8.513], [0.002, -5.814, -8.482], [-0.001, -1.453, -8.488], [3.778, -3.638, -8.474], [3.788, -7.994, -8.476], [1.258, -3.613, -8.476], [1.267, -7.996, -8.456], [1.258, -5.076, -7.983], [3.773, -5.094, -7.979], [-0.001, -7.269, -7.964], [2.523, -7.266, -7.969], [3.778, -9.45, -7.965], [-0.0, -2.901, -7.947], [2.521, -2.905, -7.959], [1.259, -5.087, -6.43], [-0.0, -7.268, -6.423], [3.765, -5.09, -6.431], [2.515, -7.262, -6.423], [0.003, -2.91, -6.411], [3.776, -9.453, -6.424], [2.514, -2.902, -6.417], [-1.264, -6.546, -5.913], [2.518, -8.718, -5.913], [-0.002, -4.365, -5.908], [2.511, -4.358, -5.909], [3.776, -6.541, -5.909], [1.254, -6.541, -5.908], [1.257, -2.177, -5.9], [5.033, -4.358, -4.37], [2.512, -8.723, -4.371], [-0.006, -4.36, -4.368], [2.515, -4.361, -4.368], [3.774, -6.543, -4.369], [1.255, -6.543, -4.366], [1.251, -2.184, -4.362], [3.773, -3.634, -3.854], [1.252, -7.999, -3.856], [-0.002, -5.812, -3.854], [3.768, -7.997, -3.854], [2.514, -5.816, -3.855], [1.254, -3.639, -3.853], [-0.005, -1.451, -3.855], [3.777, -3.634, -2.313], [1.259, -7.995, -2.313], [0.0, -5.814, -2.313], [3.777, -7.995, -2.313], [2.518, -5.814, -2.313], [1.259, -3.634, -2.313], [0.0, -1.454, -2.313], [3.777, -9.448, -1.799], [2.518, -7.268, -1.799], [1.259, -5.088, -1.799], [0.0, -2.907, -1.799], [3.777, -5.088, -1.799], [2.518, -2.907, -1.799], [0.0, -7.268, -1.799], [3.777, -9.448, -0.257], [2.518, -7.268, -0.257], [1.259, -5.088, -0.257], [0.0, -2.907, -0.257], [3.777, -5.088, -0.257], [2.518, -2.907, -0.257], [0.0, -7.268, -0.257], [0.0, -4.361, 0.257], [3.777, -6.541, 0.257], [2.518, -4.361, 0.257], [1.259, -2.18, 0.257], [0.0, 0.0, 0.257], [2.518, -8.722, 0.257], [1.259, -6.541, 0.257], [0.0, -4.361, 1.799], [3.777, -6.541, 1.799], [2.518, -4.361, 1.799], [1.259, -2.18, 1.799], [0.0, 0.0, 1.799], [2.518, -8.722, 1.799], [1.259, -6.541, 1.799], [1.259, -3.634, 2.313], [0.0, -1.454, 2.313], [3.777, -3.634, 2.313], [1.259, -7.995, 2.313], [0.0, -5.814, 2.313], [3.777, -7.995, 2.313], [2.518, -5.814, 2.313], [1.26, -3.636, 3.854], [-0.0, -1.453, 3.85], [3.776, -3.635, 3.855], [1.26, -7.998, 3.856], [-0.001, -5.814, 3.852], [3.78, -7.992, 3.853], [2.518, -5.82, 3.852], [3.774, -9.446, 4.364], [2.52, -7.27, 4.37], [0.002, -2.904, 4.367], [2.516, -2.91, 4.372], [0.0, -7.268, 4.365], [1.259, -5.091, 4.362], [3.775, -5.093, 4.367], [3.775, -9.453, 5.903], [-0.003, -2.91, 5.909], [2.516, -2.909, 5.915], [1.26, -5.093, 5.902], [0.001, -7.264, 5.908], [2.524, -7.266, 5.915], [3.777, -5.093, 5.909], [-0.003, -4.365, 6.411], [-1.263, -6.545, 6.424], [1.251, -2.176, 6.414], [2.519, -8.716, 6.421], [2.518, -4.374, 6.417], [1.266, -6.543, 6.426], [3.779, -6.541, 6.445], [0.004, -4.371, 7.946], [1.259, -2.186, 7.949], [5.037, -4.361, 7.955], [2.524, -4.374, 7.95], [2.527, -8.722, 7.961], [1.263, -6.552, 7.98], [3.784, -6.543, 8.012], [1.268, -3.649, 8.426], [-0.002, -5.82, 8.449], [3.773, -3.63, 8.455], [1.252, -8.009, 8.458], [0.011, -1.441, 8.512], [3.796, -8.007, 8.511], [2.519, -5.823, 8.548], [3.773, -3.624, 9.824], [1.279, -3.672, 9.841], [-0.008, -5.818, 9.867], [0.012, -1.424, 9.901], [1.21, -8.029, 9.904], [3.813, -8.023, 9.91], [2.509, -5.852, 9.929], [2.671, -2.976, 10.85], [-0.028, -4.31, 10.854], [-0.144, -7.334, 10.97], [2.434, -5.779, 11.58], [3.744, -4.117, 12.613], [1.114, -3.046, 12.594], [2.094, -7.874, 12.678], [0.275, -5.777, 12.673], [4.122, -6.447, 13.252], [2.25, -4.403, 14.413], [0.496, -7.887, 14.375], [3.526, -9.006, 14.22], [0.28, -3.301, 15.202], [2.518, -6.682, 15.188], [4.765, -4.712, 15.123], [0.424, -5.655, 15.985], [2.912, -2.71, 16.194], [3.607, -7.993, 17.036], [3.12, -5.061, 17.031], [0.84, -1.719, 17.072], [1.619, -6.84, 17.858], [3.819, -10.436, 17.814], [0.863, -4.038, 17.822], [2.929, -2.716, 18.688], [4.239, -6.387, 18.953]]}}, {"contact_face": "(111)", "contact_strains_percent": [0.6, 0.6], "area_angstrom2": 38.4, "formula": "C154O14Rh16Si20", "electron_barrier_eV": 2.78, "hole_barrier_eV": 2.52, "interface_energy_J_per_m2": -3.8, "rough_electron_barriers_at_the_semiconductors_upper_and_lower_faces_from_the_field_in_its_middle_eV": [2.61, 2.94], "k_mesh": [6, 6, 1], "largest_force_eV_per_angstrom": 0.347, "relaxation_settled": true, "thickest_mixed_layer_angstrom": 0.0, "contact_atoms": 36, "contact_atoms_over_3.6_angstrom_from_the_semiconductors": 28, "structure_from_the_learned_potential": {"lattice_angstrom": [[-1.259, 6.541, 0.0], [-5.035, -4.361, 0.0], [-0.13, -2.91, 37.43]], "species": ["Si", "Si", "Si", "Rh", "Rh", "Rh", "Rh", "Si", "Si", "Si", "Si", "O", "O", "O", "O", "O", "O", "O", "C", "C", "C", "C", "C", "C", "C", "C", "C", "C", "C", "C", "C", "C", "C", "C", "C", "C", "C", "C", "C", "C", "C", "C", "C", "C", "C", "C", "C", "C", "C", "C", "C", "C", "C", "C", "C", "C", "C", "C", "C", "C", "C", "C", "C", "C", "C", "C", "C", "C", "C", "C", "C", "C", "C", "C", "C", "C", "C", "C", "C", "C", "C", "C", "C", "C", "C", "C", "C", "C", "C", "C", "C", "C", "C", "C", "C", "C", "C", "C", "C", "C", "C", "C", "C", "C", "C", "C", "C", "C", "C", "C", "C", "C", "C", "C", "C", "C", "C", "C", "C", "C", "C", "C", "C", "C", "C", "C", "C", "C", "C", "C", "C", "C", "C", "C", "C", "C", "C", "C", "C", "C", "C", "C", "C", "C", "C", "C", "C", "C", "C", "C", "C", "C", "C", "C", "C", "C", "C", "C", "C", "C", "C", "C", "C", "C", "C", "C", "C", "C", "C", "C", "C", "C", "O", "O", "O", "O", "O", "O", "O", "Si", "Si", "Si", "Si", "Rh", "Rh", "Rh", "Si", "Rh", "Si", "Si", "Si", "Rh", "Rh", "Rh", "Si", "Rh", "Si", "Si", "Si", "Rh", "Rh", "Rh", "Si", "Rh"], "cartesian_positions_angstrom": [[-1.466, 2.249, -15.671], [-6.226, 1.966, -15.671], [-3.598, -2.014, -15.667], [-2.332, -0.158, -14.734], [-5.256, -0.065, -14.734], [-3.708, 2.423, -14.734], [-5.021, -2.903, -14.048], [-2.512, 4.364, -13.689], [-2.369, 1.51, -12.918], [-3.804, -0.876, -12.92], [-5.151, 1.561, -12.924], [-2.522, 4.366, -12.016], [-3.78, 2.142, -11.926], [-2.56, 0.036, -11.924], [-1.26, 2.196, -11.928], [-4.993, 0.019, -11.925], [-3.759, -2.178, -11.926], [-0.002, -0.002, -11.926], [-2.514, 4.363, -10.602], [-1.261, 2.178, -10.523], [-3.773, -2.173, -10.52], [-6.283, 2.182, -10.522], [-3.777, 2.17, -10.487], [-2.522, 0.01, -10.484], [-5.018, 0.006, -10.485], [-2.511, -1.451, -10.026], [-2.518, 2.91, -10.031], [-1.255, 5.089, -10.031], [-5.03, 2.913, -10.012], [-1.252, 0.726, -10.012], [-5.035, -1.455, -10.014], [-3.771, 0.73, -9.972], [-2.518, 2.914, -8.478], [-2.512, -1.457, -8.473], [-1.262, 5.084, -8.478], [-5.031, 2.912, -8.47], [-5.038, -1.454, -8.472], [-1.256, 0.724, -8.472], [-3.775, 0.726, -8.451], [-1.26, 3.636, -7.959], [-1.257, -0.728, -7.957], [-3.772, 3.636, -7.953], [-5.035, -2.908, -7.96], [-3.778, -0.732, -7.955], [-5.037, 1.456, -7.954], [-2.512, 1.456, -7.956], [-3.773, -0.736, -6.416], [-3.771, 3.629, -6.413], [-5.033, -2.913, -6.421], [-2.512, 1.45, -6.415], [-5.034, 1.453, -6.414], [-1.253, -0.732, -6.414], [-1.26, 3.629, -6.417], [-1.253, 2.176, -5.905], [-3.774, -2.189, -5.908], [-3.771, 2.177, -5.905], [-2.513, -0.008, -5.904], [-5.035, -0.004, -5.905], [-6.29, 2.178, -5.905], [-2.515, 4.357, -5.905], [-1.254, 2.178, -4.366], [0.002, 0.001, -4.367], [-5.032, -0.001, -4.36], [-3.773, -2.182, -4.369], [-3.775, 2.176, -4.366], [-2.516, -0.001, -4.363], [-2.517, 4.359, -4.366], [-5.032, -1.457, -3.853], [-1.258, 5.09, -3.854], [-3.773, 0.726, -3.85], [-5.032, 2.906, -3.854], [-1.257, 0.725, -3.854], [-2.514, 2.904, -3.855], [-2.516, -1.455, -3.853], [-5.036, -1.454, -2.313], [-1.259, 5.088, -2.313], [-3.777, 0.727, -2.313], [-5.036, 2.907, -2.313], [-1.259, 0.727, -2.313], [-2.518, 2.907, -2.313], [-2.518, -1.454, -2.313], [-3.777, -0.727, -1.799], [-5.036, 1.454, -1.799], [-2.518, 1.454, -1.799], [-3.777, 3.634, -1.799], [-5.036, -2.907, -1.799], [-1.259, 3.634, -1.799], [-1.259, -0.727, -1.799], [-3.777, -0.727, -0.257], [-5.036, 1.454, -0.257], [-2.518, 1.454, -0.257], [-3.777, 3.634, -0.257], [-5.036, -2.907, -0.257], [-1.259, 3.634, -0.257], [-1.259, -0.727, -0.257], [-2.518, 0.0, 0.257], [-3.777, 2.18, 0.257], [-1.259, 2.18, 0.257], [-2.518, 4.361, 0.257], [-3.777, -2.18, 0.257], [-5.036, 0.0, 0.257], [-1.259, 6.541, 0.257], [-2.518, 0.0, 1.799], [-3.777, 2.18, 1.799], [-1.259, 2.18, 1.799], [-2.518, 4.361, 1.799], [-3.777, -2.18, 1.799], [-5.036, 0.0, 1.799], [-1.259, 6.541, 1.799], [-1.259, 0.727, 2.313], [-2.518, 2.907, 2.313], [-5.036, -1.454, 2.313], [-1.259, 5.088, 2.313], [-2.518, -1.454, 2.313], [-3.777, 0.727, 2.313], [-5.036, 2.907, 2.313], [-1.258, 0.729, 3.853], [-2.519, 2.91, 3.851], [-5.035, -1.454, 3.854], [-1.261, 5.093, 3.853], [-2.518, -1.45, 3.852], [-3.778, 0.727, 3.852], [-5.031, 2.911, 3.853], [-2.519, 1.456, 4.362], [-3.773, 3.639, 4.369], [-1.262, -0.724, 4.37], [-1.26, 3.638, 4.364], [-5.036, 1.456, 4.363], [-5.032, -2.909, 4.37], [-3.776, -0.725, 4.37], [-2.52, 1.456, 5.902], [-5.038, 1.459, 5.903], [-1.255, 3.638, 5.906], [-1.259, -0.725, 5.91], [-3.774, 3.635, 5.91], [-5.035, -2.91, 5.91], [-3.777, -0.725, 5.91], [-3.778, 2.18, 6.419], [-2.519, 0.004, 6.422], [-2.512, 4.364, 6.425], [-5.034, 0.008, 6.424], [-1.259, 2.181, 6.417], [-3.777, -2.182, 6.421], [-6.296, 2.178, 6.426], [-2.518, 0.008, 7.964], [-1.262, 2.185, 7.956], [-3.779, 2.181, 7.958], [-2.518, 4.366, 7.969], [-5.038, 0.009, 7.967], [-3.777, -2.175, 7.961], [-6.293, 2.179, 7.967], [-2.518, -1.444, 8.471], [-1.257, 0.728, 8.472], [-5.042, -1.446, 8.472], [-2.52, 2.906, 8.475], [-5.032, 2.905, 8.475], [-1.255, 5.094, 8.496], [-3.784, 0.735, 8.494], [-2.525, -1.443, 10.001], [-5.039, -1.445, 10.004], [-1.257, 0.73, 10.008], [-2.518, 2.902, 10.016], [-5.029, 2.908, 10.019], [-1.25, 5.089, 10.059], [-3.778, 0.72, 10.049], [-5.03, -2.9, 10.463], [-3.774, 3.654, 10.482], [-1.26, -0.73, 10.513], [-1.268, 3.633, 10.54], [-3.783, -0.738, 10.535], [-2.516, 1.444, 10.535], [-5.021, 1.461, 10.619], [-5.053, -2.924, 11.889], [-3.785, 3.696, 11.918], [-3.783, -0.754, 11.925], [-1.246, 3.61, 11.95], [-2.522, 1.458, 11.94], [-1.262, -0.735, 12.015], [-5.033, 1.479, 12.031], [-1.348, 0.789, 12.831], [-2.398, 4.223, 12.919], [-3.891, -2.078, 12.911], [-4.829, 1.52, 13.688], [-5.227, -3.138, 14.693], [-3.721, 3.52, 14.687], [-3.913, -0.518, 14.712], [-2.556, 1.443, 15.263], [-1.384, 5.028, 15.404], [-5.101, 2.578, 16.524], [-5.436, -1.339, 16.332], [-2.37, -1.242, 16.376], [-1.118, 0.673, 17.272], [-4.073, 0.556, 17.303], [-2.701, 3.152, 17.272], [-1.376, 5.074, 18.05], [-3.894, -2.162, 18.277], [-2.569, -0.227, 19.087], [-4.126, 2.256, 19.106], [-1.2, 2.36, 19.083], [-4.918, -0.039, 19.964], [-2.795, 4.182, 19.956], [-0.199, 0.236, 19.955], [-3.896, -2.172, 20.784], [-2.632, 1.46, 20.921]]}, "structure_relaxed_in_r2scan": {"lattice_angstrom": [[-1.259, 6.541, 0.0], [-5.035, -4.361, 0.0], [-0.172, -2.916, 37.426]], "species": ["Si", "Si", "Si", "Rh", "Rh", "Rh", "Rh", "Si", "Si", "Si", "Si", "O", "O", "O", "O", "O", "O", "O", "C", "C", "C", "C", "C", "C", "C", "C", "C", "C", "C", "C", "C", "C", "C", "C", "C", "C", "C", "C", "C", "C", "C", "C", "C", "C", "C", "C", "C", "C", "C", "C", "C", "C", "C", "C", "C", "C", "C", "C", "C", "C", "C", "C", "C", "C", "C", "C", "C", "C", "C", "C", "C", "C", "C", "C", "C", "C", "C", "C", "C", "C", "C", "C", "C", "C", "C", "C", "C", "C", "C", "C", "C", "C", "C", "C", "C", "C", "C", "C", "C", "C", "C", "C", "C", "C", "C", "C", "C", "C", "C", "C", "C", "C", "C", "C", "C", "C", "C", "C", "C", "C", "C", "C", "C", "C", "C", "C", "C", "C", "C", "C", "C", "C", "C", "C", "C", "C", "C", "C", "C", "C", "C", "C", "C", "C", "C", "C", "C", "C", "C", "C", "C", "C", "C", "C", "C", "C", "C", "C", "C", "C", "C", "C", "C", "C", "C", "C", "C", "C", "C", "C", "C", "C", "O", "O", "O", "O", "O", "O", "O", "Si", "Si", "Si", "Si", "Rh", "Rh", "Rh", "Si", "Rh", "Si", "Si", "Si", "Rh", "Rh", "Rh", "Si", "Rh", "Si", "Si", "Si", "Rh", "Rh", "Rh", "Si", "Rh"], "cartesian_positions_angstrom": [[-1.489, 2.241, -15.653], [-6.267, 1.925, -15.645], [-3.598, -2.041, -15.647], [-2.314, -0.125, -14.77], [-5.233, -0.136, -14.768], [-3.79, 2.415, -14.777], [-5.045, -2.928, -14.053], [-2.526, 4.361, -13.718], [-2.361, 1.521, -12.965], [-3.798, -0.892, -12.958], [-5.166, 1.553, -12.962], [-2.516, 4.36, -12.013], [-3.784, 2.13, -11.93], [-2.557, 0.031, -11.934], [-1.268, 2.194, -11.929], [-4.993, 0.021, -11.934], [-3.766, -2.178, -11.927], [-0.006, -0.014, -11.931], [-2.518, 4.361, -10.624], [-1.269, 2.177, -10.539], [-3.779, -2.167, -10.536], [-6.285, 2.174, -10.54], [-3.782, 2.173, -10.5], [-2.525, 0.01, -10.504], [-5.026, 0.002, -10.505], [-2.514, -1.45, -10.04], [-2.521, 2.91, -10.038], [-1.259, 5.083, -10.038], [-5.038, 2.914, -10.021], [-1.254, 0.725, -10.022], [-5.042, -1.453, -10.019], [-3.778, 0.728, -9.987], [-2.519, 2.913, -8.486], [-2.509, -1.454, -8.488], [-1.263, 5.083, -8.487], [-5.037, 2.91, -8.479], [-5.036, -1.454, -8.478], [-1.257, 0.726, -8.481], [-3.776, 0.727, -8.465], [-1.26, 3.634, -7.966], [-1.256, -0.727, -7.967], [-3.775, 3.635, -7.968], [-5.036, -2.907, -7.962], [-3.772, -0.728, -7.964], [-5.037, 1.454, -7.964], [-2.516, 1.454, -7.963], [-3.778, -0.729, -6.424], [-3.778, 3.637, -6.425], [-5.037, -2.904, -6.42], [-2.517, 1.456, -6.423], [-5.039, 1.456, -6.424], [-1.259, -0.728, -6.424], [-1.26, 3.636, -6.423], [-1.26, 2.182, -5.908], [-3.776, -2.18, -5.907], [-3.776, 2.182, -5.911], [-2.519, -0.001, -5.912], [-5.036, 0.002, -5.91], [-6.295, 2.182, -5.91], [-2.518, 4.361, -5.907], [-1.26, 2.178, -4.367], [0.001, -0.001, -4.369], [-5.037, -0.001, -4.368], [-3.777, -2.181, -4.366], [-3.776, 2.181, -4.368], [-2.517, -0.002, -4.37], [-2.518, 4.36, -4.366], [-5.037, -1.455, -3.854], [-1.259, 5.087, -3.854], [-3.776, 0.726, -3.856], [-5.035, 2.906, -3.854], [-1.258, 0.724, -3.854], [-2.517, 2.906, -3.854], [-2.518, -1.456, -3.854], [-5.036, -1.454, -2.313], [-1.259, 5.088, -2.313], [-3.777, 0.727, -2.313], [-5.036, 2.907, -2.313], [-1.259, 0.727, -2.313], [-2.518, 2.907, -2.313], [-2.518, -1.454, -2.313], [-3.777, -0.727, -1.799], [-5.036, 1.454, -1.799], [-2.518, 1.454, -1.799], [-3.777, 3.634, -1.799], [-5.036, -2.907, -1.799], [-1.259, 3.634, -1.799], [-1.259, -0.727, -1.799], [-3.777, -0.727, -0.257], [-5.036, 1.454, -0.257], [-2.518, 1.454, -0.257], [-3.777, 3.634, -0.257], [-5.036, -2.907, -0.257], [-1.259, 3.634, -0.257], [-1.259, -0.727, -0.257], [-2.518, 0.0, 0.257], [-3.777, 2.18, 0.257], [-1.259, 2.18, 0.257], [-2.518, 4.361, 0.257], [-3.777, -2.18, 0.257], [-5.036, 0.0, 0.257], [-1.259, 6.541, 0.257], [-2.518, 0.0, 1.799], [-3.777, 2.18, 1.799], [-1.259, 2.18, 1.799], [-2.518, 4.361, 1.799], [-3.777, -2.18, 1.799], [-5.036, 0.0, 1.799], [-1.259, 6.541, 1.799], [-1.259, 0.727, 2.313], [-2.518, 2.907, 2.313], [-5.036, -1.454, 2.313], [-1.259, 5.088, 2.313], [-2.518, -1.454, 2.313], [-3.777, 0.727, 2.313], [-5.036, 2.907, 2.313], [-1.261, 0.725, 3.854], [-2.518, 2.906, 3.855], [-5.038, -1.454, 3.854], [-1.262, 5.084, 3.855], [-2.523, -1.453, 3.856], [-3.778, 0.73, 3.854], [-5.036, 2.902, 3.854], [-2.518, 1.453, 4.369], [-3.778, 3.633, 4.366], [-1.261, -0.729, 4.368], [-1.26, 3.632, 4.373], [-5.039, 1.45, 4.369], [-5.036, -2.91, 4.363], [-3.782, -0.724, 4.368], [-2.517, 1.459, 5.909], [-5.037, 1.46, 5.91], [-1.257, 3.638, 5.915], [-1.26, -0.725, 5.911], [-3.777, 3.634, 5.908], [-5.028, -2.901, 5.905], [-3.774, -0.722, 5.91], [-3.776, 2.181, 6.424], [-2.518, 0.006, 6.424], [-2.517, 4.363, 6.422], [-5.033, 0.007, 6.421], [-1.255, 2.181, 6.42], [-3.771, -2.176, 6.426], [-6.296, 2.186, 6.422], [-2.518, 0.002, 7.964], [-1.257, 2.184, 7.959], [-3.772, 2.175, 7.967], [-2.504, 4.361, 7.964], [-5.036, 0.003, 7.964], [-3.771, -2.18, 7.966], [-6.289, 2.178, 7.964], [-2.506, -1.451, 8.466], [-1.258, 0.724, 8.464], [-5.035, -1.448, 8.471], [-2.515, 2.906, 8.481], [-5.027, 2.9, 8.478], [-1.248, 5.094, 8.498], [-3.781, 0.724, 8.492], [-2.511, -1.451, 9.999], [-5.042, -1.451, 10.002], [-1.258, 0.719, 10.0], [-2.516, 2.905, 10.023], [-5.03, 2.895, 10.022], [-1.253, 5.089, 10.06], [-3.777, 0.721, 10.05], [-5.033, -2.908, 10.464], [-3.777, 3.645, 10.494], [-1.257, -0.73, 10.532], [-1.266, 3.634, 10.558], [-3.778, -0.744, 10.534], [-2.511, 1.442, 10.541], [-5.02, 1.449, 10.638], [-5.036, -2.929, 11.875], [-3.775, 3.694, 11.911], [-3.797, -0.767, 11.912], [-1.263, 3.621, 11.953], [-2.512, 1.436, 11.933], [-1.252, -0.728, 12.014], [-5.027, 1.469, 12.027], [-1.325, 0.801, 12.852], [-2.366, 4.245, 12.993], [-3.874, -2.096, 12.935], [-4.828, 1.505, 13.713], [-5.229, -3.196, 14.705], [-3.731, 3.526, 14.668], [-3.997, -0.562, 14.693], [-2.609, 1.404, 15.229], [-1.39, 4.98, 15.354], [-5.148, 2.534, 16.55], [-5.49, -1.38, 16.353], [-2.412, -1.256, 16.358], [-1.164, 0.644, 17.233], [-4.13, 0.495, 17.284], [-2.777, 3.127, 17.244], [-1.428, 5.04, 18.075], [-3.946, -2.207, 18.303], [-2.624, -0.283, 19.083], [-4.175, 2.223, 19.113], [-1.246, 2.322, 19.078], [-4.946, -0.042, 19.941], [-2.822, 4.105, 19.917], [-0.288, 0.202, 19.919], [-3.949, -2.198, 20.799], [-2.68, 1.415, 20.921]]}}], "notes_on_the_results": {"notes": ["the search could add or remove atoms at the chemical potentials given, as if from a reservoir, and the interface energy includes what that gained; had the two crystals been their only source, with pure elements left over, the same cells would give −3.48 J/m², or less if those elements reacted in turn"]}, "run_times": ["structure search with the learned potential PET-MAD, 3 runs (175 to 204 atoms): 911 to 1,577 s each on 16 vCPUs (AMD EPYC, Intel Xeon).", "r²SCAN relaxation in our DFT code, 3 runs (175 to 204 atoms): 180 to 710 s each on 16 vCPUs (Intel Xeon).", "r²SCAN single point in our DFT code, 3 runs (175 to 204 atoms): 895 to 1,407 s each on 16 vCPUs (Intel Xeon)."]}